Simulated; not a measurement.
{"formula": "CdP2", "space_group": "I4_122", "property": "point defect", "of": {"defect": "N on P's site"}, "method": {"name": "HSE06 supercell at one k-point, with the atoms held where r²SCAN left them after a search in PBEsol, and corrected for its size", "program": "VASP 6.6.1, with our DFT code for the band gap and the permittivities, and pydefect 0.10.1 for the correction"}, "notes": ["Charges from +2 to −2 were calculated, in a supercell of 48 atoms whose images lie 11.0 Å apart. There, at one mean-value k-point, away from Γ, VASP relaxed 20 defect structures with PBEsol, and then, with r²SCAN, the best at each charge that the defect held. A relaxation stops, often at its first step in the second functional, once it is predicted to gain under 4 meV more in the first or 8 meV in the second, and that gain is counted. One that runs out of steps may have up to 50 meV left. The size correction (after Kumagai and Oba) uses a static permittivity of 12.7 to 14.9 by axis.", "An electron that might trap itself beside it wasn't sought. Only the nearest neighbours are listed, so longer bonds may be left out."], "values": {"host_band_gap_eV": 1.37, "stable_charges": [0], "transition_levels": []}, "structure": {"cell": {"a": 7.75, "c": 4.481}, "sites": [["Cd", "4a", 0, 0, 0], ["P", "8f", 0.4234, 0.25, 0.125]], "relaxed_in": "r²SCAN", "starting_structure": "a calculated one from the Alexandria database"}, "ground_state": {"method": "r²SCAN", "program": "our DFT code", "energy_above_hull_meV_per_atom": 20, "magnetic_order": "none"}, "notes_on_the_results": {"notes": ["VASP then ran HSE06 on two of the defect's structures and on the perfect cell, with the atoms held. Those are the states that were stable in r²SCAN or might become so, and the hybrid hasn't tested any other charge. The valence-band top is the perfect cell's highest level, moved by r²SCAN's step from its k-point to the true top, and the gap of 1.4 eV is HSE06's by our DFT code.", "The defect is neutral at every Fermi level, with no level found in the gap. No positive state was found to be stable in the gap (though the crossing (+1/0) lies only 0.11 eV inside the valence band). No negative state was found to be stable in the gap.", "Counting from the valence-band top, the study from r²SCAN's energies, in the same gap, has no level in the gap.", "At a charge of 0, it has 2 P at 1.74 Å and 2 Cd at 2.62 to 2.64 Å, where P had 2 P at 2.21 Å and 2 Cd at 2.63 Å, and lies 0.3 Å off the site.", "The remaining notes are on the crystal's structure and ground state.", "The crystal lies 20 meV per atom above another structure of this formula, one from the Materials Project in space group P4_12_12.", "At its size, the gap in r²SCAN is typically 20 to 40% too narrow, by our tests, and can be under half the real one."], "on_the_method": {"known_error": "This sort of defect wasn't checked systematically, but donors' levels deeper than 0.1 eV were 0.3 eV from measured ones on average, and anion vacancies' 0.5 eV."}}, "run_times": {"this_property": ["Our DFT code, r²SCAN single point (6 atoms, 81 k-points): 5 s on 4 vCPUs (AMD EPYC).", "Our DFT code, HSE06 single point with band energies (6 atoms, 6×6×6 k-mesh, bands at 1 k-point): 45 s on 16 vCPUs (AMD EPYC).", "Our DFT code, r²SCAN single point with band energies (6 atoms, 192 k-points, bands at 4 k-points): 8 s on 4 vCPUs (AMD EPYC).", "Our DFT code, r²SCAN DFPT Γ-point phonons, permittivity and Born charges with their ground state (6 atoms, 108 k-points, 9×9×9 k-mesh for the density and further k-points of its own for the field's response): 92 s on 4 vCPUs (AMD EPYC).", "pydefect, finite-size charge corrections, 20 runs: 2 to 3 s each on 4 vCPUs, summing to 50 s.", "Its runs, timed or not, include those on the perfect crystal, and the semilocal search for the defect's structures."]}}